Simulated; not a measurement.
{"formula": "ScCrF6", "space_group": "Fm-3m", "property": "altermagnetism and spin splitting", "method": {"name": "r²SCAN+U (U = 1 eV on Cr)", "program": "dft", "known_error": "Its classing of a given order agreed with a second analysis for all 137 antiferromagnets in our tests, so it is as sure as the calculated order and structure."}, "notes": ["These values belong to the calculated collinear order, which may well not be the real one, and another order would have others.", "The remaining notes are on the crystal's structure and ground state.", "In our tests on five chlorides and bromides, the gap in r²SCAN with a U was up to 1.5 eV too narrow. We have tested no fluoride, whose gap may be several eV too narrow.", "r²SCAN+U can choose the wrong magnetic order, or give one to a crystal that really has none."], "caution": "The crystal's structure or ground state is in some doubt; see the notes after the results.", "values": {"is_altermagnet": false, "largest_spin_moment_within_a_sphere_μB": 2.4}, "structure": {"cell": {"a": 7.832}, "sites": [["Sc", "4a", 0, 0, 0], ["Cr", "4b", 0.5, 0.5, 0.5], ["F", "24e", 0.2567, 0, 0]], "relaxed_in": "r²SCAN+U (U = 1 eV on Cr)", "starting_structure": "a calculated one, made by putting other elements into a structure from the Materials Project or the Crystallography Open Database and relaxing it with the learned potential PET-OMat"}, "ground_state": {"method": "r²SCAN+U", "program": "dft", "energy_above_hull_meV_per_atom": 7, "magnetic_order": "antiferromagnetic"}, "notes_on_the_results": {"notes": ["In the calculated order, spins are opposed in 2/3 of the Cr–Cr pairs at 5.54 Å and in none at 7.83 Å. The real crystal's pattern can be another.", "It isn't an altermagnet, since a translation takes one spin's atoms to the other's, which makes the two spins' bands the same at every k-point. None of the orders that were searched is one.", "The remaining notes are on the crystal's structure and ground state.", "The crystal lies 7 meV per atom above another structure of this formula, one from our own calculations in space group R-3."]}}